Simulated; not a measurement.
{"formula": "Sr2Cu", "space_group": "C2/m", "property": "magnetic ground state among collinear orders", "method": {"name": "r²SCAN+rVV10", "program": "dft", "known_error": "On metals with no moment on V to Ni or in an f shell in our tests, it told rightly whether a magnet has a net moment or is an antiferromagnet in 4 of 7, gave moments to 7 of 18 that have no magnetic order, and made weak magnets' moments several times too large. Its competing phases and elements may have used one too. Put on one zero, their energies agreed within 0.13 meV per atom in nine of ten, but about one magnetic run in fifty ended in another state."}, "notes": ["The polarisation is averaged over about 0.1 eV."], "caution": "Some of these results are doubtful; see the notes after them.", "structure": {"cell": {"a": 15.657, "b": 4.316, "c": 6.83, "beta": 100.47}, "sites": [["Sr", "4i", 0.0869, 0, 0.2868], ["Sr", "4i", 0.3402, 0, 0.1949], ["Cu", "4i", 0.2618, 0, 0.5866]], "relaxed_in": "r²SCAN+rVV10", "starting_structure": "a calculated one from the Alexandria database"}, "values": {"magnetic_order": "ferromagnetic", "kind_of_order_is_decided_in_this_method": true, "net_moment_μB_per_formula_unit": 0.15, "magnetisation_T": 0.015, "spin_polarisation_at_fermi_level_percent": 1, "list_of_orders": [{"order": "parallel spins", "energy_meV_per_magnetic_atom": 0}, {"order": "no moments", "energy_meV_per_magnetic_atom": 15.4}]}, "ground_state": {"method": "r²SCAN+rVV10", "program": "dft", "energy_above_hull_meV_per_atom": 11}, "notes_on_the_results": {"notes": ["By their coarse meshes of k-points, the list's energies can be several meV off.", "The moment lies between the atoms. DFT often gives a metal weak moments that the real one lacks, so this one's may not be real.", "This is the lowest state found from seven collinear starts. The list's distances and energies, per magnetic atom, are from rougher runs with fewer k-points, on the structure relaxed from parallel spins. With the two compared states relaxed and with the full k-points, the best other state lies 17.5 meV per magnetic atom higher. Most of the moment lies outside the spheres of the atoms that count as magnetic, so these energies aren't couplings between those atoms' spins. The atoms that count as magnetic here are half of the Sr."]}}